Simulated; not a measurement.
{"formula": "Ba(N3)Cl", "space_group": "P2_1/m", "property": "relaxed structure and formation energy", "method": {"name": "r²SCAN", "program": "dft", "known_error": "On compounds other than oxides and halides in our tests, it missed measured formation enthalpies by 0.06 eV per atom and volumes by 1.6% on average. Its competing phases and elements may have used any of our builds. Put on one zero, their energies agreed within 0.13 meV per atom in nine of ten, but about one magnetic run in fifty ended in another state."}, "notes": ["A learned potential took the relaxation's first steps, and DFT finished it. No distortion of lower symmetry was looked for, except any that an order of spins or orbitals brings, so the crystal may be unstable against one.", "The hull is built from a list of measured and predicted phases of these elements, in the same method. Most of those were relaxed by a learned potential and then loosely by DFT, which in a few left the potential's cell as it was.", "A label such as N1 counts that element's sites, in the structure's order.", "The formation energy is relative to bcc Ba, N₂ molecules and Cl₂ molecules.", "Our list of phases has no other structure of this formula, so none was compared.", "r²SCAN makes azides too stable beside N₂. In our tests without dispersion, 11 metal azides all came out below their measured formation enthalpies (Gray and Waddington, 1956, Proc. R. Soc. Lond. A 235, 106), by 0.5 to 1.1 eV for each N₃ group. So an azide can seem stable though the real one would release energy by giving off N₂.", "The gap in r²SCAN is typically 20 to 30% too narrow, by our tests."], "structure": {"cell": {"a": 5.6, "b": 4.519, "c": 7.838, "beta": 101.45}, "sites": [["Ba", "2e", 0.1842, 0.25, 0.2625], ["N", "2e", 0.1388, 0.25, 0.8788], ["N", "2e", 0.3457, 0.25, 0.8669], ["N", "2e", 0.5507, 0.25, 0.8572], ["Cl", "2e", 0.7373, 0.25, 0.4467]], "relaxed_in": "r²SCAN", "before_relaxation": {"source": "a calculated one from the Materials Project", "space_group": "P2_1/m", "cell": {"a": 5.627, "b": 4.54, "c": 7.862, "beta": 101.66}, "sites": [["Ba", "2e", 0.183, 0.25, 0.263], ["N", "2e", 0.1404, 0.25, 0.8787], ["N", "2e", 0.3471, 0.25, 0.8665], ["N", "2e", 0.5519, 0.25, 0.8562], ["Cl", "2e", 0.7371, 0.25, 0.4465]]}}, "values": {"formation_energy_eV_per_atom": -1.076, "energy_above_hull_meV_per_atom": 20, "cohesive_energy_eV_per_atom": 4.62, "band_gap_eV": 4.53, "gap_is_direct": false, "least_direct_gap_eV": 4.7, "density_g_per_cm3": 3.67, "volume_Å3_per_atom": 19.44, "magnetic_order": "none", "dimensions_of_bonding": 3, "is_polar": false, "nearest_neighbours_Å": {"N–N": 1.17, "Ba–N": 2.96, "Ba–Cl": 3.13}, "neighbours": {"Ba": "5 N (2 at 2.96 and 3 at 2.97 Å) and 4 Cl (1 at 3.13, 1 at 3.15 and 2 at 3.18 Å) [1 more N at 3.40 Å]", "N1": "1 N at 1.18 Å and 3 Ba at 2.97 Å", "N2": "2 N at 1.17 and 1.18 Å (179° apart)", "N3": "1 N at 1.17 Å and 2 Ba at 2.96 Å", "Cl": "4 Ba (1 at 3.13, 1 at 3.15 and 2 at 3.18 Å)"}, "lowest_mixture_of_other_formulas": [{"formula": "N2", "space_group": "Pa-3", "share_of_atoms": 0.4, "formation_energy_eV_per_atom": -0.016, "structure_is_from": "the Materials Project"}, {"formula": "BaCl2", "space_group": "Fm-3m", "share_of_atoms": 0.3, "formation_energy_eV_per_atom": -2.951, "structure_is_from": "the Materials Project"}, {"formula": "BaN2", "space_group": "C2/c", "share_of_atoms": 0.3, "formation_energy_eV_per_atom": -0.68, "structure_is_from": "the Materials Project"}], "energy_above_that_mixture_meV_per_atom": 20}, "notes_on_the_results": {"notes": ["Through its 5 N and 4 Cl, Ba shares faces with 2 Ba, edges with 6 Ba, and corners with 2 Ba.", "The BaCl₂ in the mixture lies 4 meV per atom below its usual form, which is in space group Pnma (COD 1528836).", "The relaxed crystal is itself among the listed phases, one from the Materials Project, and the Materials Project or the COD lists a sample in its space group.", "No moments survive from a start with parallel spins.", "The band gap is indirect, from the zone-boundary point k = (0.5, 0, 0) to the zone-boundary point k = (0, 0, 0.5). The least direct gap lies at a point near k = (0.04, 0, −0.46). Here k is in the reciprocal axes of the conventional cell."]}, "run_times": {"relaxation_and_ground_state": ["r²SCAN single point, 2 runs (10 atoms): 9 s (48 k-points, spin-polarised) and 12 s (192 k-points) on 4 vCPUs (AMD EPYC).", "r²SCAN relaxation (10 atoms, 48 k-points, 5 steps): 10 s on 4 vCPUs (AMD EPYC).", "r²SCAN single point with band energies (10 atoms, 48 k-points, bands at 112 k-points): 9 s on 16 vCPUs (AMD EPYC).", "r²SCAN single point with band energies, 2 runs (10 atoms, 48 k-points): 7 s (bands at 26 k-points) and 8 s (bands at 20 k-points) on 4 vCPUs (AMD EPYC).", "Together these used 5.5 vCPU-minutes."]}}